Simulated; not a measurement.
{"formula": "Na7Co2O6", "space_group": "C2/c", "property": "relaxed structure and ground state", "method": {"name": "PBEsol", "program": "VASP 6.6.1", "in_general": "The crystal is relaxed with density functional theory in VASP, a plane-wave PAW code, using PBEsol, a GGA functional, with spin. DFT starts from a learned potential's guess (PET-MAD or PET-OMat) where that lies near the starting structure, and from the starting structure too where the guess goes far. A few collinear magnetic orders are tried wherever a moment survives, and the relaxation keeps the starting symmetry unless such an order lowers it. All this is at 0 K, for perfectly ordered crystals, without zero-point energy, spin–orbit coupling, a Hubbard U or long-range dispersion forces. VASP gives the energies, forces and stresses, and our own optimiser moves the atoms and the cell, with the stress corrected for the finite cutoff.", "caveats": ["The ground state's runs didn't search the filling of the open d or f shell, so a state of lower energy, perhaps with a gap, may have been missed."]}, "structure": {"cell": {"a": 14.738, "b": 5.714, "c": 10.445, "beta": 105.29}, "sites": [["Na", "4e", 0, 0.0773, 0.25], ["Na", "8f", 0.0595, 0.3593, 0.6474], ["Na", "8f", 0.1686, 0.4105, 0.4057], ["Na", "8f", 0.2244, 0.0358, 0.8077], ["Co", "8f", 0.1254, 0.1149, 0.0381], ["O", "8f", 0.0944, 0.2299, 0.8745], ["O", "8f", 0.1212, 0.2726, 0.1877], ["O", "8f", 0.1757, 0.1713, 0.5836]], "relaxed_in": "PBEsol", "starting_structure": "a measured one from the Crystallography Open Database", "before_relaxation": {"space_group": "C2/c", "cell": {"a": 14.603, "b": 5.813, "c": 10.586, "beta": 104.97}, "sites": [["Na", "4e", 0, 0.0718, 0.25], ["Na", "8f", 0.0603, 0.3633, 0.6507], ["Na", "8f", 0.167, 0.4054, 0.4053], ["Na", "8f", 0.2239, 0.0334, 0.806], ["Co", "8f", 0.1238, 0.1159, 0.039], ["O", "8f", 0.0958, 0.2322, 0.8764], ["O", "8f", 0.1205, 0.2742, 0.1872], ["O", "8f", 0.1733, 0.1696, 0.5803]]}}, "values": {"volume_Å3_per_atom": 14.14, "density_g_per_cm3": 2.93, "formation_energy_eV_per_atom": -1.246, "band_gap_eV": 0.0, "magnetic_order": "antiferromagnetic", "net_spin_moment_μB_per_formula_unit": 0.0, "largest_atomic_spin_moment_μB": 2.33}, "measured": ["Measured at an unlisted temperature: a = 14.603 Å, b = 5.813 Å, c = 10.586 Å and β = 104.97° (Sofin et al., Solid State Sciences 6, 1163, 2004; COD 1534980). The relaxed volume is 2.3% smaller. In the measured cell, the relaxed fractional coordinates put every atom within 0.05 Å of its measured place."], "notes_on_the_results": {"notes": ["Relaxed Na₇Co₂O₆: space group C2/c, 30 atoms in the primitive cell, 14.14 Å³ per atom, 2.93 g/cm³", "Neighbours: Na1 has 4 O (2 at 2.34 and 2 at 2.40 Å) [NaO₄, with angles of 86, 97, 123 and 125°]. Na2 and Na3 have 4 O at 2.27 to 2.41 Å [NaO₄, with angles of 87 to 130°]. Na4 has 5 O at 2.39 to 2.63 Å [distorted NaO₅ square pyramid]. Co has 3 O (1 at 1.77, 1 at 1.81 and 1 at 1.82 Å) [CoO₃ trigonal plane]. O1, O2 and O3 have 1 Co at 1.77 to 1.82 Å and 5 Na at 2.27 to 2.63 Å. The shortest Na–Co distance is 2.94 Å, Na–Na 2.94 Å and Co–Co 3.80 Å.", "Formation energy: −1.246 eV per atom, from bcc Na (space group Im-3m), ferromagnetic hcp Co (space group P6_3/mmc) and O₂ molecules.", "Magnetism: antiferromagnetic, with no net moment. Spins are opposed in all of the Co–Co pairs at 3.80 Å and in all at 4.25 Å. The spins form alternating (010) layers, 1.3 to 1.5 Å apart. The moments within atomic spheres, whose radii are about 0.4 of each atom's shortest bond and so grow with it, are Co ±2.33, O1 ±0.26, O2 ±0.25, O3 ±0.26 μB.", "This is the lowest state found from ten collinear starts. On the structure relaxed from parallel spins, rougher runs with fewer k-points give the states these energies in meV per Co, by the share of Co–Co pairs that are opposed: this order (all at 3.80 Å, all at 4.25 Å and all at 5.39 Å), −10.3; all at 3.80 Å, none at 4.25 Å and none at 5.39 Å, −6.9; none at 3.80 Å, all at 4.25 Å and all at 5.39 Å, −5.6; all at 3.80 Å, none at 4.25 Å and all at 5.39 Å, −1.6; parallel, 0. With the full k-points, and relaxed only where that promised a gain, this state lies 10.3 meV per Co below parallel spins. Relaxing this order promised next to no gain, so its structure is the one to which the parallel start relaxed. The list leaves out further states, from −1.5 up.", "Band gap (PBEsol): none, or under 0.05 eV. Its Fermi level lies less than 0.1 eV above a gap of about 0.5 eV, with 2 electrons between them for every 30 atoms. The density of states at the Fermi level, averaged over about 0.1 eV, is 0.64 per eV per atom."]}, "run_times": {"this_calculation": ["The learned potential PET-OMat, first guess at the structure, which DFT may not use (30 atoms): 11 s on 4 vCPUs (AMD EPYC).", "VASP, PBEsol single point, 13 runs: from 2.4 min (30 atoms, 15 k-points, spin-polarised, light settings) to 29 min (60 atoms, 30 k-points, spin-polarised, light settings) on 32 vCPUs, summing to 2.3 h.", "The learned potential PET-OMat, finite-difference Hessian to precondition DFT's relaxation (30 atoms): 9 s on 4 vCPUs (Intel Xeon).", "VASP, PBEsol relaxation (30 atoms, 50 k-points, spin-polarised, 6 steps): 24 min on 32 vCPUs (AMD EPYC).", "VASP, PBEsol single point with band energies (30 atoms, 120 k-points, bands at 88 k-points, spin-polarised): 26 min on 32 vCPUs (AMD EPYC).", "Together these used 100 vCPU-hours."]}}